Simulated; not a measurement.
{"formula": "In2O3", "space_group": "Ia-3", "property": "point defect", "of": {"defect": "Cu on In's site", "site": ["In", "8a", 0, 0, 0]}, "method": {"name": "HSE06 supercell at one k-point, with the atoms relaxed from where r²SCAN left them after a search in PBEsol, and corrected for its size", "program": "VASP 6.6.1, with our DFT code for the band gap and the permittivities, and pydefect 0.10.1 for the correction", "known_error": "Twelve levels of V to Ni in five semiconductors, none an oxide or halide, lay 0.2 eV too near the valence band on average and up to 0.75; those tests had no relaxation in the hybrid. This method failed a later check on 3d metals on a host atom's site, though it would have passed without the cases in Ge. It missed 10 of 29 measured levels, and we allowed at most a fifth. With each missed one put at a band edge, it was off by 22% of the gap on average, and a guess of mid-gap by 22%. That leaves out 16 more, which it hadn't settled or hadn't been run for. Of the 14 in hosts other than Ge it missed 1, and was off by 9%, against that guess's 22%."}, "notes": ["Where Cu has a partly filled d or f shell, its levels are less sure, since its starting structures and spins come from semilocal functionals, and a hybrid too can misplace such a shell.", "Each charge's spin was chosen at a k-point that splits degenerate levels, and in PBEsol unless another came close there, so a higher one may be the true one. Only the nearest neighbours are listed, so longer bonds may be left out. An element's sites are numbered in the order in which the structure lists them.", "The remaining notes are on the crystal's structure and ground state.", "The gap of an oxide of Zn, Cd, In or tetravalent Sn in r²SCAN is often half the real one."], "caution": "Some of these results are doubtful; see the notes after them.", "structure": {"cell": {"a": 10.158}, "sites": [["In", "8a", 0, 0, 0], ["In", "24d", 0.2839, 0, 0.25], ["O", "48e", 0.0954, 0.1402, 0.6321]], "relaxed_in": "r²SCAN", "starting_structure": "a measured one from the Crystallography Open Database"}, "values": {"stable_charges": null, "transition_levels": null}, "ground_state": {"method": "r²SCAN", "program": "our DFT code", "energy_above_hull_meV_per_atom": 0, "magnetic_order": "none"}, "notes_on_the_results": {"notes": ["Charges from +2 to −4 were calculated, in a supercell of 80 atoms whose images lie 10.2 Å apart. There, at one mean-value k-point, away from Γ, VASP relaxed 70 defect structures with PBEsol, and then, with r²SCAN, the best at each charge that the defect held. A relaxation stops, often at its first step in the second functional, once it is predicted to gain under 4 meV more in the first or 8 meV in the second, and that gain is counted. One that runs out of steps may have up to 50 meV left. The size correction (after Kumagai and Oba) uses a static permittivity of 10.5. Each of two sites of In had its own search through the charges. The numbers here are for the site In1, on which the defect costs least in r²SCAN, to within 0.05 eV, at a charge of 0.", "The defect's levels aren't settled, since at a charge of −2 a run didn't finish or didn't settle. The study goes on without counting those runs of the defect, so none of the numbers below is settled. That leaves no calculated state at a charge of −2, though one there may be stable. It may lie far lower, so any formation energy below may be far too high, and any charge beyond those that were calculated is a guess.", "VASP then relaxed the perfect cell and five of the defect's structures in HSE06, on the same lattice. The perfect cell's atoms hardly moved. The valence-band top is the perfect cell's highest level, moved by r²SCAN's step from its k-point to the true top, and the gap of 2.6 eV is HSE06's by our DFT code.", "As the Fermi level rises through the gap, the defect's charge goes from +1 to 0, then −1. (+1/0) lies 0.19 eV above the valence-band top and 2.41 eV below the conduction-band bottom. (0/−1) lies 1.74 eV above the valence-band top and 0.85 eV below the conduction-band bottom.", "Counting from the valence-band top, the study from r²SCAN's energies, in the same gap, has (+2/+1) at 0.41 eV; (+1/0) at 0.77 eV; (0/−1) at 2.39 eV.", "At a charge of −1, with one unpaired electron and 78% of the atoms' spin on one Cu, it has 6 O at 2.05 to 2.27 Å, where In had 6 O at 2.18 Å. At a charge of 0, with two unpaired electrons and 51% of the atoms' spin on one Cu, it has 6 O at 2.06 Å, where In had 6 O at 2.18 Å. At a charge of +1, with one unpaired electron and 46% of the atoms' spin on one Cu, it has 6 O at 1.94 to 2.09 Å, where In had 6 O at 2.18 Å.", "In HSE06 some of the charge is in a band at a charge of −4, so that state is left out.", "The defect's own relaxation in HSE06 gained 0.03 eV at +2, 0.02 eV at +1, 0.01 eV at 0 and 0.03 eV at −1.", "At a charge of −1 the defect can capture a hole from the valence-band top, which frees 1.74 eV. Its luminescence isn't settled, since its levels aren't, so these numbers are only for information. The atoms then move, by 1.9 amu^½ Å in mass-weighted distance, and give 0.77 eV to phonons, so the emission peaks at 0.97 eV. Of that relaxation, 0.26 eV is the correction for the cell's size, mostly for the ions' polarisation beyond it. The motion and its forces are only those within the cell. By the forces that set off that motion, the phonons' mean energy is 50 meV, and so the Huang–Rhys factor is 15. That makes the band 0.46 eV wide at half its height in the cold, and 0.54 eV at 300 K. The two states' parabolas cross 0.31 eV up, which is the classical barrier to capture without light. Any error in HSE06's gap passes into these energies.", "The levels on the other site are only for information, and are from r²SCAN's energies, counted from HSE06's valence-band top. On In2 it costs 0.20 eV more in mid-gap, and has (+2/+1) at 0.64 eV; (+1/0) at 0.89 eV; (0/−1) at 2.05 eV.", "No functional gave this defect settled charges or levels, so there are none to compare.", "Across a series of dopants on In's site in this crystal, r²SCAN and HSE06 mostly agree on the trend of the levels that both give as values. Among 13 dopants, 40 pairs of those levels have the same charges and lie at least 5% of the gap apart in some functional, and both put 38 of these pairs in the same order. That leaves out any level that one of them doesn't settle, on which they may agree less. On whether a dopant can turn positive, negative, both or neither anywhere in the gap, they agree for 12 of the 14 whose stable charges both give. DD-RSH-CAM has too few of those levels to be compared."]}, "run_times": {"this_property": ["Our DFT code, r²SCAN single point (40 atoms, 3×3×3 k-mesh): 7 s on 4 vCPUs (AMD EPYC).", "Our DFT code, HSE06 single point with band energies (40 atoms, 3×3×3 k-mesh, bands at 4 k-points): 1.7 min on 32 vCPUs (AMD EPYC).", "Our DFT code, r²SCAN single point with band energies (40 atoms, 32 k-points, bands at 4 k-points): 18 s on 4 vCPUs (AMD EPYC).", "Our DFT code, r²SCAN DFPT Γ-point phonons, permittivity and Born charges with their ground state (40 atoms, 3×3×3 k-mesh, further k-points of its own for the field's response): 2.6 min on 16 vCPUs (AMD EPYC).", "pydefect, finite-size charge corrections, 68 runs: 2 to 4 s each on 4 vCPUs (AMD EPYC), summing to 2.9 min.", "Its runs, timed or not, include those on the perfect crystal, and the semilocal search for the defect's structures."]}}